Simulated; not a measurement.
{"formula": "Bi4Ge3O12", "space_group": "I-43d", "property": "core-level binding energy in X-ray photoemission", "of": {"line": "Bi 4f7/2"}, "method": {"name": "HSE06 without the valence electrons' spin–orbit coupling, with a core electron taken out of one atom in a supercell of 38 atoms, and the valence electrons relaxed (ΔSCF)", "program": "dft", "known_error": "In our tests without moments, this calculation in HSE06 put 15 measured lines of elements past Ti too low by 0.4 to 2.8 eV, so only differences between one element's crystals should be set against measurements."}, "notes": ["The hole leaves the supercell charged. The DFT code adds 0.59 eV for its periodic images, with the electrons' permittivity of 4.2 that it gives in r²SCAN.", "Counted from the valence band's top, an energy tells as much of that top as of the atom's charge, and a spectrum that is counted from the Fermi level would lie higher.", "The energies are the calculation's own, with no measured line to set their scale. In the supercell, the DFT code's search for a lower state of the electrons was off. Satellites, vibrations and surfaces are left out.", "The remaining notes are on the crystal's structure and ground state.", "With spin–orbit coupling a gap in r²SCAN is usually too narrow, so it needn't be nearer the real one than the gap without."], "caution": "The crystal's structure or ground state is in some doubt; see the notes after the results.", "values": {"binding_energy_from_the_valence_band_top_eV": 155.37, "counted_from": "the valence band's top"}, "structure": {"cell": {"a": 10.543}, "sites": [["Bi", "16c", 0.0865, 0.0865, 0.0865], ["Ge", "12a", 0.375, 0, 0.25], ["O", "48e", 0.0383, 0.1237, 0.6804]], "relaxed_in": "r²SCAN", "starting_structure": "a measured one from the Crystallography Open Database"}, "ground_state": {"method": "r²SCAN", "program": "dft", "energy_above_hull_meV_per_atom": 0, "magnetic_order": "none"}, "notes_on_the_results": {"notes": ["The same calculation in plain r²SCAN gives 157.08 eV. Part of that difference is the core's own, and alike in all of the element's crystals.", "The remaining notes are on the crystal's structure and ground state.", "The ground state's band edges weren't searched for again with spin–orbit coupling, so its gap with that may be too wide.", "Without spin–orbit coupling, a wide gap in r²SCAN of an oxide of Bi is typically within about 10% of the measured edge of absorption."]}, "run_times": {"this_property": ["HSE06 single point (38 atoms, 2×2×2 k-mesh): 21 s on 16 vCPUs (AMD EPYC).", "r²SCAN DFPT permittivity and Born charges with their ground state (38 atoms, 3×3×3 k-mesh, 3×3×3 k-mesh for the density and further k-points of its own for the field's response): 25 s on 16 vCPUs (AMD EPYC).", "pydefect, image-charge correction: 2 s on 4 vCPUs (AMD EPYC).", "HSE06 ΔSCF core-level binding energy from a ground state and a spin-polarised core-hole run (38 atoms, 2×2×2 k-mesh): 6.6 min on 16 vCPUs (AMD EPYC).", "r²SCAN single point (38 atoms, 2×2×2 k-mesh): 21 s on 4 vCPUs (Intel Xeon).", "r²SCAN ΔSCF core-level binding energy from a ground state and a spin-polarised core-hole run (38 atoms, 2×2×2 k-mesh): 14 s on 16 vCPUs (AMD EPYC).", "Together these used 2.1 vCPU-hours."]}}